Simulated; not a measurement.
{"formula": "Co2B", "space_group": "I4/mcm", "property": "an error bar on a formation energy", "method": {"name": "BEEF-vdW's ensemble, starting from the crystal as relaxed in r²SCAN", "program": "VASP 6.6.1", "settings": {"compare": "elements"}, "run_in": "BEEF-vdW", "as_run": ["Energies in BEEF-vdW, by VASP. Each spread is one standard deviation over its ensemble of functionals, with the structures and densities held.", "The crystal was relaxed again in BEEF-vdW, from its ground state's magnetic order, and its volume grew by 3.0%."], "by_quantity": ["formation energy: BEEF-vdW, with its ensemble's spread"], "in_general": "The crystal, its elements and competing phases are relaxed in BEEF-vdW, a trained functional with an ensemble of variants (Wellendorff et al., 2012). Of our 124 nonmagnetic compounds, 65% had a measured enthalpy within one spread. BEEF-vdW's formation enthalpies were 0.18 eV per atom too shallow for insulators, 0.12 for carbides, nitrides and borides, and about right for intermetallics. The spread misses errors that all variants share, as in NiO. VASP gives the energies, their parts, forces and stresses, and ASE makes the ensemble's members from the parts. Our own scripts step the structures to their minima, take differences between phases, and work out the members' spread and shares."}, "notes": ["Energies in BEEF-vdW, by VASP. Each spread is one standard deviation over its ensemble of functionals, with the structures and densities held.", "It wasn't set against any competing phase.", "All the ensemble's functionals are GGAs, so its spread leaves out what a U or exact exchange would do to d or f electrons with moments. Our 124 test compounds had no moments."], "values": {"formation_energy_in_BEEF-vdW_in_eV_per_atom": -0.199, "spread_of_the_formation_energy_over_BEEF-vdW's_ensemble_in_eV_per_atom": 0.088}, "structure": {"cell": {"a": 4.92, "c": 4.26}, "sites": [["Co", "8h", 0.1689, 0.6689, 0], ["B", "4a", 0, 0, 0.25]], "relaxed_in": "r²SCAN", "starting_structure": "a measured one from the Crystallography Open Database"}, "notes_on_the_results": {"notes": ["The crystal was relaxed again in BEEF-vdW, from its ground state's magnetic order, and its volume grew by 3.0%.", "Formation energy: −0.199 eV per atom, with a spread of 0.088, from ferromagnetic hcp Co (space group P6_3/mmc) and α-rhombohedral B (space group R-3m)."], "on_the_method": {"uncertainty_of_the_calculation": {"formation energy": "0.09 eV per atom"}}}, "run_times": {"this_calculation": ["VASP, BEEF-vdW single point, 2 runs (6 atoms, spin-polarised): 21 s (5×5×5 k-mesh, light settings) and 2.3 min (864 k-points) on 16 vCPUs.", "The learned potential PET-OMat, finite-difference Hessian to precondition DFT's relaxation, 2 runs (6 atoms): 8 to 13 s each on 4 vCPUs (AMD EPYC).", "VASP, BEEF-vdW relaxation, 2 runs (6 atoms, spin-polarised, 3 steps): 2.8 min (360 k-points) and 4.8 min (864 k-points) on 16 vCPUs.", "VASP, BEEF-vdW single point with its error ensemble, 3 runs: from 36 s (12 atoms, 6×6×6 k-mesh) to 1.9 min (6 atoms, 864 k-points, spin-polarised) on 16 vCPUs (AMD EPYC), summing to 3.5 min.", "Together these used 3.7 vCPU-hours."]}}